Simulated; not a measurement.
{"formula": "SrIn2S4", "space_group": "Fddd", "property": "point defect", "of": {"defect": "La on Sr's site", "site": ["Sr", "8a", 0.125, 0.125, 0.125]}, "method": {"name": "HSE06 supercell at one k-point, with the atoms held where r²SCAN+rVV10 left them after a search in PBEsol, and corrected for its size", "program": "VASP 6.6.1, with our DFT code for the band gap and the permittivities, and pydefect 0.10.1 for the correction"}, "notes": ["Charges from +1 to −1 were calculated, in a supercell of 56 atoms whose images lie 12.3 Å apart. There, at one mean-value k-point, away from Γ, VASP relaxed 14 defect structures with PBEsol, and then, with r²SCAN+rVV10, the best at each charge that the defect held. A relaxation stops, often at its first step in the second functional, once it is predicted to gain under 4 meV more in the first or 8 meV in the second, and that gain is counted. One that runs out of steps may have up to 50 meV left. The size correction (after Kumagai and Oba) uses a static permittivity of 8.1 to 10.9 by axis. Of three sites it is on the one that is lowest at a charge of +1, by 0.01 and 0.01 eV in PBEsol. Its other charges were started only there, and on another site its levels may differ.", "Only the nearest neighbours are listed, so longer bonds may be left out.", "The remaining notes are on the crystal's structure and ground state.", "The gap in r²SCAN+rVV10 is typically 20 to 30% too narrow, by our tests."], "caution": "Some of these results are doubtful; see the notes after them.", "values": {"host_band_gap_eV": 3.22, "stable_charges": [1, 0], "further_charges_may_be_stable": true, "transition_levels": [{"charges": "+1/0", "above_valence_band_eV": null, "below_conduction_band_eV": null}]}, "structure": {"origin_choice": 2, "cell": {"a": 13.066, "b": 20.901, "c": 21.098}, "sites": [["Sr", "8a", 0.125, 0.125, 0.125], ["Sr", "8b", 0.125, 0.125, 0.625], ["Sr", "16f", 0.125, 0.3717, 0.125], ["In", "32h", 0.0911, 0, 0.9464], ["In", "32h", 0.1242, 0.2507, 0.488], ["S", "32h", -0.0011, 0.0895, 0.9997], ["S", "32h", 0.006, 0.0016, 0.1565], ["S", "32h", 0.0014, 0.0888, 0.5], ["S", "32h", 0.0182, -0.0014, 0.6628]], "relaxed_in": "r²SCAN+rVV10", "starting_structure": "a measured one from the Crystallography Open Database"}, "ground_state": {"method": "r²SCAN+rVV10", "program": "our DFT code", "energy_above_hull_meV_per_atom": 0, "magnetic_order": "none"}, "notes_on_the_results": {"notes": ["VASP then ran HSE06 on three of the defect's structures and on the perfect cell, with the atoms held. Those are the states that were stable in r²SCAN or might become so, with any other spin that lay lowest in PBEsol but that neither of the two could hold, and the hybrid hasn't tested any other charge. The valence-band top is the perfect cell's highest level, moved by r²SCAN's step from its k-point to the true top, and the gap of 3.2 eV is HSE06's by our DFT code.", "As the Fermi level rises through the gap, the defect's charge goes from +1 to 0. (+1/0) isn't settled: at a charge of 0, the study in r²SCAN, with self-interaction taken out, traps its electron, and the hybrid binds it less than that study does, and by under 0.6 eV if at all, on a structure from that study. It isn't known whether the defect can turn negative.", "Counting from the valence-band top, the study from r²SCAN+rVV10's energies, in the same gap, has (+1/0) at 2.84 eV. That study's energy at a charge of 0 isn't plain r²SCAN's, whose self-interaction tends to spread a carrier. The trapped electron's energy is taken from its orbital, as calculated in the same structure without that carrier. Not all of that study's levels are settled.", "At a charge of +1, it has 8 S at 3.02 to 3.10 Å, where Sr had 8 S at 3.08 to 3.20 Å.", "With self-interaction taken out, the study in r²SCAN traps an electron 0.38 eV from the conduction-band bottom, at a charge of 0. Methods can differ by half an eV or more on such a carrier, even on one structure.", "Where La has a partly filled d or f shell, its levels are less sure, since its structures and spins come from semilocal functionals, and a hybrid too can misplace such a shell. At a charge of −1 the extra electrons spread widely from each of the search's usual starting structures that settled in PBEsol, whose conduction band lies too low. So four distorted starting structures were relaxed again at a k-point where that band lies 0.25 eV higher. The lowest structure that kept those electrons localised gave no such state back at the usual k-point, with its atoms held. A DX centre isn't ruled out.", "These further numbers aren't settled. A state at a charge of 0 isn't counted, since a carrier is bound less than in r²SCAN with its self-interaction taken out. If it is counted, then by HSE06's own states, at +1 and 0, (+1/0) lies 0.02 eV inside the conduction band.", "No starting structure put a second electron into the first one's distortion, so a state with two may lie lower than any here, which would deepen its level or add one.", "HSE06 often makes so wide a gap too narrow, by a few tenths of an eV or, in the widest, by over 2 eV, so levels may lie further from one edge or both than is given, and one just inside the true gap may be missed."], "on_the_method": {"known_error": "Twenty donors' levels were 0.13 eV from measured ones on average, but the eight deeper than 0.1 eV were 0.3 off and the worst 1.2."}}, "run_times": {"this_property": ["Our DFT code, r²SCAN single point, 2 runs (56 atoms): 15 s (2×2×2 k-mesh) and 24 s (3×3×3 k-mesh) on 16 vCPUs (AMD EPYC).", "Our DFT code, r²SCAN single point with band energies, 2 runs (56 atoms, 2×2×2 k-mesh): 33 s (bands at 11 k-points) and 68 s (bands at 36 k-points) on 16 vCPUs (AMD EPYC).", "Our DFT code, HSE06 single point with band energies (56 atoms, 4 k-points, bands at 2 k-points): 4.2 min on 32 vCPUs (AMD EPYC).", "Our DFT code, r²SCAN single point with band energies (56 atoms, 3×3×3 k-mesh, bands at 4 k-points): 26 s on 16 vCPUs (AMD EPYC).", "Our DFT code, r²SCAN DFPT Γ-point phonons, permittivity and Born charges with their ground state (56 atoms, 16 k-points, further k-points of its own for the field's response): 10 min on 16 vCPUs (AMD EPYC).", "pydefect, finite-size charge corrections, 24 runs: 2 to 5 s each on 4 vCPUs, summing to 65 s.", "Its runs, timed or not, include those on the perfect crystal, and the semilocal search for the defect's structures."]}}